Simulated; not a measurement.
{"formula": "NaAlSeS", "space_group": "Cc", "property": "spin–orbit splittings at the band edges", "method": {"name": "r²SCAN with spin–orbit coupling", "program": "dft", "known_error": "In our tests on 11 semiconductors with no atom heavier than tellurium, r²SCAN's split-off energies were typically 5% under the measured ones (in Carrier and Wei, arXiv:cond-mat/0403409), while its gaps are usually too narrow, and its spin splittings have had only one test against measurement (Sakano et al., arXiv:1205.3005)."}, "notes": ["The bands, and so the gap, were made self-consistent with spin–orbit coupling, with no atom moved.", "Coordinates of k are in the reciprocal axes of the conventional cell.", "The remaining notes are on the crystal's structure and ground state.", "The gap in r²SCAN is typically 20 to 30% too narrow, by our tests."], "structure": {"cell": {"a": 9.081, "b": 9.151, "c": 6.397, "beta": 133.08}, "sites": [["Na", "4a", 0, 0.1329, 0], ["Al", "4a", 0.014, 0.3807, 0.4935], ["Se", "4a", 0.1664, 0.1546, 0.7417], ["S", "4a", 0.103, 0.4103, 0.2421]], "relaxed_in": "r²SCAN", "starting_structure": "a calculated one from the Open Quantum Materials Database"}, "values": {"r²SCAN_gap_without_the_coupling_eV": 3.76, "r²SCAN_gap_with_the_coupling_eV": 3.74, "valence_top_at": "near k = (0.42, 0.53, −0.4)", "conduction_bottom_at": "Γ", "valence_spin_splitting_meV": 42, "valence_spin_splitting_coefficient_α_eV_Å": 0.26, "conduction_spin_splitting_meV": 0, "conduction_spin_splitting_coefficient_α_eV_Å": "under 0.05"}, "ground_state": {"method": "r²SCAN", "program": "dft", "energy_above_hull_meV_per_atom": 1, "magnetic_order": "none"}, "notes_on_the_results": {"notes": ["Without the coupling, neither edge is a threefold level that lies clear of the other bands, so no split-off energy is given.", "Spins at the valence edge: the band's two branches lie 42 meV apart. The edge lies 0.098 Å⁻¹ from the zone-boundary point k = (0.5, 0.5, −0.5), where time reversal makes them meet, and 13 meV higher than the band there. Near that point they part by 2αk, with a linear coefficient α of 0.26 eV Å roughly along [0 0 1], 0.08 roughly along [3 0 2], and next to nothing at right angles to both. The spins keep mostly to one axis, roughly along [0 3 −2]. Their component along it makes up 93% of their squared length, with each direction of k weighted by its splitting squared. The points that are equivalent to it, or nearly, have other axes, and over them all the share is 71%. Rashba's pattern makes up 32% of the spins' squared length, with the same weights.", "Spins at the conduction edge: the band's two branches lie within 1 meV of each other. Near Γ they have no splitting that is linear in k, or one with a coefficient under 0.05 eV Å. The fit gives about 0.035, which is too small to be resolved here."]}, "run_times": {"this_property": ["r²SCAN+SOC single point with band energies (8 atoms, 48 k-points, with a search for the band edges over many further k-points): 22 s on 16 vCPUs (AMD EPYC)."]}}